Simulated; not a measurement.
{"formula": "La4Pa3ZrN8", "space_group": "R-3m", "property": "relaxed structure and formation energy", "method": {"name": "r²SCAN", "program": "dft", "known_error": "On compounds of Pa to Cm in our tests, with or without rVV10, it missed over 50 measured formation enthalpies by 0.07 to 0.08 eV per atom and 147 volumes by 2.2% on average. Its competing phases and elements may have used any of our builds. Put on one zero, their energies agreed within 0.13 meV per atom in nine of ten, but about one magnetic run in fifty ended in another state."}, "notes": ["A learned potential took the relaxation's first steps, and DFT finished it. No distortion of lower symmetry was looked for, except any that an order of spins or orbitals brings, so the crystal may be unstable against one.", "The values with spin–orbit coupling rest on a further run, with no atom moved. All the others leave it out. With Pa to Cm we haven't tested the coupling's effect on the formation energy against measurement, and it can differ much between functionals and between programs.", "The hull is built from a list of measured and predicted phases of these elements, in the same method. Most of those were relaxed by a learned potential and then loosely by DFT, which in a few left the potential's cell as it was.", "In our tests the cohesive energies of 22 transition metals missed by 0.4 eV per atom on average, and a compound carries its elements' errors in proportion.", "In our tests the cohesive energies of Th to Cm missed by up to 1 eV per atom.", "The states at the Fermi level are averaged over about 0.1 eV.", "A label such as La1 counts that element's sites, in the structure's order.", "Our list of phases has no other structure of this formula, so none was compared.", "Few compounds of Pa have been made, so a missing competing phase is likelier than usual.", "Protactinium has no stable isotope, so this crystal is radioactive.", "DFT can miss strong correlation in the 5f bands of protactinium, so the real states at the Fermi level may be quite different."], "values": {"formation_energy_eV_per_atom": -1.76, "energy_above_hull_meV_per_atom": 5, "cohesive_energy_eV_per_atom": 6.69, "band_gap_eV": 0.0, "states_at_fermi_level_per_eV_per_atom": 0.4, "unenhanced_sommerfeld_coefficient_mJ_per_K2_per_mol_of_atoms": 0.95, "density_g_per_cm3": 9.34, "volume_Å3_per_atom": 16.13, "magnetic_order": "none", "formation_energy_with_spin_orbit_eV_per_atom": -1.775, "band_gap_with_spin_orbit_eV": 0.0, "states_at_fermi_level_with_spin_orbit_per_eV_per_atom": 0.4, "dimensions_of_bonding": 3, "is_polar": false, "nearest_neighbours_Å": {"Zr–N": 2.33, "Pa–N": 2.36, "La–N": 2.71}, "neighbours": {"La1": "6 N at 2.75 Å, 6 La at 3.53 Å and 6 Pa at 3.61 Å [LaN₆ octahedron, angles 82 to 98°]", "La2": "6 N (4 at 2.71 and 2 at 2.72 Å), 6 La at 3.53 Å, 4 Pa at 3.61 Å and 2 Zr at 3.61 Å [LaN₆ octahedron, angles 80 to 100°]", "Pa": "6 N (2 at 2.36 and 4 at 2.37 Å), 4 Pa at 3.53 Å, 2 Zr at 3.53 Å and 6 La at 3.61 Å [PaN₆ octahedron, angles 82 to 98°]", "Zr": "6 N at 2.33 Å, 6 Pa at 3.53 Å and 6 La at 3.61 Å [ZrN₆ octahedron, angles 83 to 97°]", "N1": "3 Pa at 2.36 Å and 3 La at 2.72 Å", "N2": "1 Zr at 2.33 Å, 2 Pa at 2.37 Å and 3 La (2 at 2.71 and 1 at 2.75 Å)"}, "lowest_mixture_of_other_formulas": [{"formula": "LaPaN2", "space_group": "R-3m", "share_of_atoms": 0.5, "formation_energy_eV_per_atom": -1.758, "structure_is_by_analogy": true}, {"formula": "La2PaN3", "space_group": "Fddd", "share_of_atoms": 0.375, "formation_energy_eV_per_atom": -1.711, "structure_is_from": "Alexandria"}, {"formula": "ZrN", "space_group": "P6_3/mmc", "share_of_atoms": 0.125, "formation_energy_eV_per_atom": -1.953, "structure_is_from": "our own calculations"}], "energy_above_that_mixture_meV_per_atom": 5}, "structure": {"cell": {"a": 7.068, "c": 17.891}, "sites": [["La", "3a", 0, 0, 0], ["La", "9e", 0.5, 0, 0], ["Pa", "9d", 0.5, 0, 0.5], ["Zr", "3b", 0, 0, 0.5], ["N", "6c", 0, 0, 0.2332], ["N", "18h", 0.1642, 0.8358, 0.5659]], "relaxed_in": "r²SCAN", "before_relaxation": {"source": "a calculated one from the Alexandria database", "space_group": "R-3m", "cell": {"a": 7.089, "c": 17.875}, "sites": [["La", "3a", 0, 0, 0], ["La", "9e", 0.5, 0, 0], ["Pa", "9d", 0.5, 0, 0.5], ["Zr", "3b", 0, 0, 0.5], ["N", "6c", 0, 0, 0.2337], ["N", "18h", 0.1653, 0.8347, 0.5667]]}}, "notes_on_the_results": {"notes": ["Through its 6 N, La1 shares edges with 6 La and 6 Pa, and corners with 6 Zr. Through its 6 N, La2 shares edges with 6 La, 4 Pa and 2 Zr, and corners with 6 Pa. Through its 6 N, Pa shares edges with 6 La, 4 Pa and 2 Zr, and corners with 6 La. Through its 6 N, Zr shares edges with 6 La and 6 Pa, and corners with 6 La.", "The formation energy is relative to double hcp La, tetragonal Pa, ω-Zr (lower in r²SCAN than its usual form) and N₂ molecules.", "The ZrN in the mixture lies 16 meV per atom below a measured form, which is in space group Fm-3m (COD 1538058).", "No lower state came from starting with parallel or opposed spins."]}, "run_times": {"relaxation_and_ground_state": ["The learned potential PET-MAD, first guess at the structure, which DFT may not use (16 atoms): 15 s on 4 vCPUs (AMD EPYC).", "r²SCAN single point, 6 runs (16 atoms): from 8 s (5×5×5 k-mesh, light settings) to 15 s (5×5×5 k-mesh, spin-polarised, light settings) on 4 vCPUs (AMD EPYC), summing to 71 s.", "r²SCAN single point, 6 runs: from 7 s (16 atoms, 5×5×5 k-mesh, spin-polarised, light settings) to 23 s (32 atoms, 64 k-points, spin-polarised, light settings) on 16 vCPUs (AMD EPYC), summing to 91 s.", "r²SCAN relaxation, 2 runs (16 atoms): 9 s (196 k-points, 5 steps) and 14 s (1,024 k-points, 3 steps) on 16 vCPUs (AMD EPYC).", "r²SCAN single point with band energies (16 atoms, 6×6×6 k-mesh, bands at 111 k-points): 9 s on 16 vCPUs (AMD EPYC).", "r²SCAN single point with density of states (16 atoms, 4×4×4 k-mesh, 8×8×8 k-mesh for the density of states): 7 s on 16 vCPUs (AMD EPYC).", "r²SCAN+SOC single point with density of states (16 atoms, 4×4×4 k-mesh, 8×8×8 k-mesh for the density of states): 18 s on 16 vCPUs (AMD EPYC).", "Together these used 45 vCPU-minutes."]}}